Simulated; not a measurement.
{"formula": "Li2Mn2N3", "space_group": "C2/m", "property": "band gap", "method": {"name": "HSE06, without phonons or spin–orbit coupling", "program": "dft", "known_error": "In our tests HSE06 left no gap in two magnets that are measured to have one of about 1 eV or more."}, "notes": ["The calculation keeps the crystal's symmetry, so it could miss a gap that needs orbitals or charges to order, or atoms to pair.", "The remaining notes are on the crystal's structure and ground state.", "r²SCAN can give a metal moments that are too large, or that the real one lacks, and can choose the wrong order."], "caution": "The crystal's structure or ground state is in some doubt; see the notes after the results.", "structure": {"cell": {"a": 10.035, "b": 3.035, "c": 5.283, "beta": 113.74}, "sites": [["Li", "4i", 0.3827, 0, 0.1314], ["Mn", "4i", 0.1631, 0, 0.3076], ["N", "2a", 0, 0, 0], ["N", "4i", 0.2304, 0, 0.7052]], "relaxed_in": "r²SCAN", "starting_structure": "a calculated one, made by putting other elements into a structure from the Materials Project or the Crystallography Open Database and relaxing it with the learned potential PET-OMat"}, "values": {"band_gap_eV": 0.0}, "ground_state": {"method": "r²SCAN", "program": "dft", "energy_above_hull_meV_per_atom": 79, "band_gap_eV": 0.0, "magnetic_order": "antiferromagnetic"}, "notes_on_the_results": {"notes": ["The remaining notes are on the crystal's structure and ground state.", "Another structure of this formula, one from Alexandria in space group C2/m too but with its atoms arranged differently, lies 73 meV per atom below the crystal.", "Without a U, r²SCAN may turn an insulating nitride with moments into a metal: in our tests HSE06 opened a gap of over 0.3 eV in 12 of 40 such metals."]}, "run_times": {"this_property": ["HSE06 single point with band energies (7 atoms, 225 k-points, bands at 11 k-points, spin-polarised): 34 s on 16 vCPUs (Intel Xeon 6975P-C).", "PBEsol+U single point, 2 runs (7 atoms, 36 k-points, spin-polarised): 4 to 5 s each on 4 vCPUs.", "PBEsol+U search for the lowest filling of the orbitals (7 atoms, 36 k-points, spin-polarised, light settings): 13 s on 4 vCPUs (AMD EPYC 7R43).", "HSE06 single point (7 atoms, 225 k-points, spin-polarised): 16 s on 16 vCPUs (AMD EPYC).", "Together these used 15 vCPU-minutes."]}}